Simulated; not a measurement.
{"formula": "Cs3InP2", "space_group": "P-1", "property": "Bader charges", "method": {"name": "r²SCAN+rVV10, with Bader's analysis of the density", "program": "our DFT code", "known_error": "In our tests on over 100 crystals, our DFT code's and VASP's mean charges of an element differed by 0.01 e in the median, and by about 0.3 e at most, in perchlorates, where our DFT code's match a calculation with all the electrons."}, "notes": ["Sites are numbered by element in the order of the structure's list, and are given only where an element's atoms differ by 0.05 e or more.", "A Bader charge is not an oxidation state: in a salt it's usually smaller, and in an alloy it also counts how the atoms share the space.", "Our own script averages the atoms' charges, and gives any maximum of the density on a bond between two like atoms of a non-metal or metalloid to those atoms."], "caution": "The crystal's structure or ground state is in some doubt; see the notes after the results.", "structure": {"cell": {"a": 9.591, "b": 12.799, "c": 15.792, "alpha": 81.33, "beta": 81.81, "gamma": 70.79}, "sites": [["Cs", "2i", 0.0179, 0.1354, 0.4597], ["Cs", "2i", 0.0368, 0.1495, 0.9099], ["Cs", "2i", 0.0816, 0.5172, 0.1914], ["Cs", "2i", 0.1, 0.168, 0.1848], ["Cs", "2i", 0.2404, 0.2758, 0.6441], ["Cs", "2i", 0.2532, 0.8331, 0.265], ["Cs", "2i", 0.2674, 0.8165, 0.885], ["Cs", "2i", 0.2892, 0.5449, 0.7551], ["Cs", "2i", 0.3531, 0.2649, 0.3257], ["Cs", "2i", 0.3878, 0.6662, 0.5178], ["Cs", "2i", 0.4256, 0.5996, 0.0852], ["Cs", "2i", 0.4584, 0.0156, 0.7985], ["In", "2i", 0.1385, 0.5257, 0.4375], ["In", "2i", 0.1679, 0.3958, 0.9874], ["In", "2i", 0.3621, 0.9891, 0.5734], ["In", "2i", 0.4199, 0.1459, 0.9906], ["P", "2i", 0.037, 0.5797, 0.588], ["P", "2i", 0.103, 0.613, 0.9618], ["P", "2i", 0.1523, 0.9892, 0.6806], ["P", "2i", 0.3061, 0.2837, 0.8573], ["P", "2i", 0.3041, 0.9788, 0.0396], ["P", "2i", 0.3499, 0.5448, 0.3398], ["P", "2i", 0.3643, 0.2956, 0.0994], ["P", "2i", 0.4053, 0.9521, 0.417]], "relaxed_in": "r²SCAN+rVV10", "starting_structure": "a calculated one from the Materials Project"}, "values": {"mean_charges_e": {"Cs": 0.7, "In": 0.67, "P": -1.39}, "charges_of_unlike_sites_e": {"In1": 0.57, "In2": 0.78, "In3": 0.57, "In4": 0.77, "P1": -1.33, "P2": -1.42, "P3": -1.42, "P4": -1.41, "P5": -1.41, "P6": -1.4, "P7": -1.41, "P8": -1.33}, "mean_basin_volumes_Å3": {"Cs": 39.7, "In": 24.3, "P": 40.8}}, "ground_state": {"method": "r²SCAN+rVV10", "program": "our DFT code", "energy_above_hull_meV_per_atom": 0, "magnetic_order": "none"}, "notes_on_the_results": {"notes": ["The remaining notes are on the crystal's structure and ground state.", "At its size, the gap in r²SCAN+rVV10 is typically 20 to 40% too narrow, by our tests, and can be under half the real one."]}, "run_times": {"this_property": ["Our DFT code, r²SCAN+rVV10 single point with Bader charges (48 atoms, 24 k-points): 1.7 min on 16 vCPUs (AMD EPYC)."]}}